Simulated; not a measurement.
{"formula": "FePd2Pt5", "space_group": "I4/mmm", "property": "Bader charges", "method": {"name": "r²SCAN, with Bader's analysis of the density", "program": "our DFT code", "known_error": "In our tests on over 100 crystals, our DFT code's and VASP's mean charges of an element differed by 0.01 e in the median, and by about 0.3 e at most, in perchlorates, where our DFT code's match a calculation with all the electrons."}, "notes": ["A Bader charge is not an oxidation state: in a salt it's usually smaller, and in an alloy it also counts how the atoms share the space.", "Our own script averages the atoms' charges, and gives any maximum of the density on a bond between two like atoms of a non-metal or metalloid to those atoms.", "Electrons between the atoms, as in an electride, count as an atom's unless the density has a maximum there.", "The values leave out spin–orbit coupling.", "The remaining notes are on the crystal's structure and ground state.", "r²SCAN can give a metal moments that are too large, or that the real one lacks, and can choose the wrong order."], "values": {"mean_charges_e": {"Fe": 1.07, "Pd": 0.09, "Pt": -0.25}, "mean_basin_volumes_Å3": {"Fe": 9.3, "Pd": 14.3, "Pt": 16.3}}, "structure": {"cell": {"a": 3.906, "c": 15.62}, "sites": [["Fe", "2a", 0, 0, 0], ["Pd", "4e", 0, 0, 0.2524], ["Pt", "2b", 0, 0, 0.5], ["Pt", "8g", 0, 0.5, 0.1207]], "relaxed_in": "r²SCAN", "starting_structure": "a calculated one from the Alexandria database"}, "ground_state": {"method": "r²SCAN", "program": "our DFT code", "energy_above_hull_meV_per_atom": 0, "magnetic_order": "ferromagnetic"}, "run_times": {"this_property": ["Our DFT code, r²SCAN single point with Bader charges (8 atoms, 784 k-points, spin-polarised): 91 s on 4 vCPUs (AMD EPYC)."]}}